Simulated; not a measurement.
{"formula": "Ag2ZnO4", "space_group": "I4_1/a", "property": "Seebeck coefficient against doping and temperature", "of": {"carriers": "holes"}, "method": {"name": "Boltzmann equation at a constant relaxation time, on HSE06's bands with spin–orbit coupling, as our own script fitted them to its levels and r²SCAN's", "program": "The DFT code and BoltzTraP2 26.3.1", "known_error": "In our only tests with gaps over 1 eV in r²SCAN, on three oxides and TiCoSb, whose gaps reach 2.2 eV, it fell short of all 14 measured coefficients, typically by a third."}, "notes": ["BoltzTraP2 interpolated the bands from 206 k-points that symmetry leaves distinct, and misses further points near the edges by about 1 meV.", "Each mass is that of one parabolic band with as many holes and the same conductivity or Seebeck coefficient.", "The values without an axis are for grains of all orientations side by side.", "While one sign of carrier conducts, the coefficient depends on how the relaxation time changes with energy, and not on its length. The second set of values has scattering in proportion to the density of states, which in doped crystals missed measurements by more, nearly always falling short, and sometimes had the wrong sign.", "Doping only moves the Fermi level in the static crystal's bands, which is crude at 10²¹ per cm³. Phonon drag and polarons are left out, and whether the crystal can be so doped or so heated isn't calculated.", "The remaining notes are on the crystal's structure and ground state.", "The gap of an oxide of Zn, Cd, In or tetravalent Sn in r²SCAN is often half the real one."], "caution": "Some of these results are doubtful; see the notes after them.", "structure": {"origin_choice": 2, "cell": {"a": 5.584, "c": 10.382}, "sites": [["Ag", "8c", 0, 0, 0], ["Zn", "4b", 0, 0.25, 0.625], ["O", "16f", 0.1885, 0.0622, 0.8381]], "relaxed_in": "r²SCAN", "starting_structure": "a guess, made by putting other elements into a structure that a learned potential had relaxed, and scaling its cell"}, "values": {"net_doping_per_cm3": [1e+18, 1e+19, 1e+20, 1e+21], "seebeck_coefficient_microvolt_per_K": {"300 K": [734, 536, 339, 148], "600 K": [791, 592, 394, 195], "900 K": [823, 625, 426, 228]}, "seebeck_coefficient_with_scattering_by_density_of_states_microvolt_per_K": {"300 K": [685, 487, 292, 112], "600 K": [760, 562, 364, 168], "900 K": [799, 601, 402, 205]}, "seebeck_coefficient_by_axis_microvolt_per_K": {"a": {"300 K": [734, 535, 338, 147], "600 K": [789, 591, 392, 194], "900 K": [822, 623, 425, 226]}, "c": {"300 K": [743, 544, 347, 158], "600 K": [805, 607, 408, 211], "900 K": [836, 638, 440, 241]}}, "conductivity_over_relaxation_time_1e18_per_ohm_m_s": {"300 K": [0.011, 0.11, 1.1, 9.6], "600 K": [0.0074, 0.074, 0.73, 6.7], "900 K": [0.0053, 0.053, 0.53, 4.9]}, "conductivity_over_relaxation_time_by_axis_1e18_per_ohm_m_s": {"a": {"300 K": [0.015, 0.15, 1.5, 13], "600 K": [0.01, 0.1, 0.99, 9.1], "900 K": [0.0072, 0.072, 0.71, 6.6]}, "c": {"300 K": [0.0028, 0.028, 0.27, 2.5], "600 K": [0.0021, 0.021, 0.21, 2.0], "900 K": [0.0016, 0.016, 0.16, 1.5]}}, "fermi_level_below_the_valence_band_top_eV": {"300 K": [-0.16, -0.1, -0.04, 0.03], "600 K": [-0.38, -0.26, -0.14, -0.01], "900 K": [-0.62, -0.44, -0.26, -0.07]}, "conductivity_mass_in_electron_masses": {"300 K": [2.6, 2.6, 2.7, 2.9], "600 K": [3.8, 3.8, 3.9, 4.2], "900 K": [5.3, 5.3, 5.3, 5.7]}, "seebeck_mass_in_electron_masses": {"300 K": [6.5, 6.5, 6.4, 6.0], "600 K": [5.0, 5.0, 5.0, 4.6], "900 K": [4.3, 4.3, 4.3, 4.1]}, "highest_power_factor_over_relaxation_time_1e10_W_per_m_K2_s": {"300 K": 22, "600 K": 26, "900 K": 26}, "doping_at_that_power_factor_per_cm3": {"300 K": 7e+20, "600 K": 1e+21, "900 K": 1e+21}, "seebeck_coefficient_at_that_power_factor_microvolt_per_K": {"300 K": 176, "600 K": 195, "900 K": 228}, "gap_of_these_bands_eV": 2.18}, "ground_state": {"method": "r²SCAN", "program": "dft", "energy_above_hull_meV_per_atom": 115, "magnetic_order": "none"}, "notes_on_the_results": {"notes": ["The bands are r²SCAN's, corrected by a fit to HSE06's own levels at 48 k-points. Near the edges the fit misses a point that is left out of it by about 8 meV, on average.", "The bands have a gap of 2.18 eV, against a gap of 1.06 eV in r²SCAN with spin–orbit coupling.", "Within 0.3 eV of their top, the valence bands have maxima at a point near k = (0.08, 0.35, 0.99) (4 valleys), at a point near k = (0.28, 0.14, 1) (4 valleys, 0.20 eV lower) and at a point near k = (0.29, 0.18, 0) (4 valleys, 0.24 eV lower). Here k is in the reciprocal axes of the conventional cell. Valleys with a barrier of under 15 meV between them count as one.", "The highest power factor is sought among the dopings of 10¹⁷ to 10²¹ per cm³ that give the coefficient the carriers' own sign, and leave the Fermi level within 0.5 eV of the gap. At 600 and 900 K it is still rising at one of those limits."]}, "run_times": {"this_property": ["r²SCAN+SOC single point with band energies, 5 runs (14 atoms, 4×4×4 k-mesh): from 8 s (bands at 6 k-points) to 25 s (bands at 98 k-points) on 16 vCPUs (AMD EPYC), summing to 87 s.", "Gaussian-process model of a hybrid's correction to the bands, 4 runs: 2 s each on 4 vCPUs (AMD EPYC), summing to 8 s.", "HSE06+SOC single point with band energies, 3 runs (14 atoms, 3×3×3 k-mesh, light settings): from 64 s (bands at 12 k-points) to 92 s (bands at 18 k-points) on 16 vCPUs (AMD EPYC), summing to 3.7 min.", "BoltzTraP2, band interpolation and Boltzmann transport (14 atoms, 14 bands, 206 irreducible k-points): 6 s on 4 vCPUs (AMD EPYC).", "BoltzTraP2, band interpolation and search for valleys (14 atoms, 14 bands, 206 irreducible k-points): 3 s on 4 vCPUs (AMD EPYC).", "Together these used 83 vCPU-minutes."]}}